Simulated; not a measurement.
{"formula": "SrTiO3", "space_group": "Pm-3m", "property": "point defect", "of": {"defect": "La on Sr's site"}, "method": {"name": "r²SCAN supercell at one k-point, searched from several starting structures in PBEsol, corrected for its size, and set against HSE06's band edges, with the energies of the states that are stable or nearly so from a larger supercell of 130 atoms", "program": "VASP 6.6.1, with our DFT code for the band edges and the permittivity, and pydefect 0.10.1 for the correction", "known_error": "Twenty donors' levels were 0.15 eV from measured ones on average, but the seven deeper than 0.1 eV were 0.4 off and the worst 1.4; formation energies were 0.5 eV off for Schottky and Frenkel pairs, nearly all in halides, and a like calculation of neutral oxygen vacancies was 0.8 eV off; those tests had no larger supercell."}, "notes": ["Charges from +1 to −1 were calculated, in a supercell of 60 atoms whose images lie 9.6 Å apart. There, at one mean-value k-point, away from Γ, VASP relaxed eight defect structures with PBEsol, and then, with r²SCAN, the best at each charge that the defect held. A relaxation stops, often at its first step in the second functional, once it is predicted to gain under 4 meV more in the first or 8 meV in the second, and that gain is counted. One that runs out of steps may have up to 50 meV left. The size correction (after Kumagai and Oba) uses a static permittivity taken as over 200. In our DFT code's perturbation theory with r²SCAN a polar vibration is imaginary, at 87i cm⁻¹, so the crystal has no static permittivity of its own, and that vibration is taken as real and very soft.", "Where La has a partly filled d or f shell, its levels are less sure, since r²SCAN misplaces such a shell.", "The remaining notes are on the crystal's structure and ground state.", "The gap in r²SCAN is typically 20 to 30% too narrow, by our tests."], "caution": "Some of these results are doubtful; see the notes after them.", "structure": {"cell": {"a": 3.907}, "sites": [["Sr", "1a", 0, 0, 0], ["Ti", "1b", 0.5, 0.5, 0.5], ["O", "3c", 0, 0.5, 0.5]], "relaxed_in": "r²SCAN", "starting_structure": "a measured one from the Crystallography Open Database"}, "values": {"host_band_gap_eV": 3.34, "stable_charges": [1, 0], "further_charges_may_be_stable": true, "transition_levels": [{"charges": "+1/0", "above_valence_band_eV": 3.34, "below_conduction_band_eV": 0.0, "kind": "shallow donor"}], "formation_energy_with_fermi_level_at_valence_band_top_eV": {"+1": -3.14, "0": 0.2}, "formation_energy_with_fermi_level_in_mid_gap_eV": -1.47, "growth_for_these_energies": {"favours_the_defect": "most", "chemical_potentials_from_elements_at_0_K_eV": {"La": -1.92, "Sr": -0.83}, "in_equilibrium_with": ["solid Sr₉LaTi₁₀O₃₀ from the Materials Project"]}}, "ground_state": {"method": "r²SCAN", "program": "our DFT code", "energy_above_hull_meV_per_atom": 0, "magnetic_order": "none"}, "notes_on_the_results": {"notes": ["The perfect crystal gains by a distortion that a defect or a carrier set off in another calculation, so it is probably unstable at 0 K, and these numbers are for the undistorted form.", "Aligned by the mean electrostatic potential, HSE06's valence-band top lies 0.70 eV below r²SCAN's, and its conduction-band bottom 0.40 eV above r²SCAN's, whose gap is 2.24 eV with the supercell's settings. Unless it is said below, a deep level stays put while those edges move, so its depth changes by that edge's shift.", "With r²SCAN, VASP also relaxed the states that are stable or nearly so in a larger supercell, of 130 atoms whose images lie 12.4 Å apart, and corrected them likewise. That changed their energies by +0.02 eV at +1. The results include those changes, while the structures and any other state's energy are the first cell's. Counting from the valence-band top, the first cell alone gave (+1/0) shallow, under 0.01 eV from the conduction-band bottom by a hydrogen-like model.", "The level (+1/0) is shallow: no deeper state of its electron was found by a search that began in PBEsol, and a hydrogen-like model with a calculated band mass of 0.9 free-electron masses binds it by under 0.01 eV.", "At a charge of +1, it has 12 O at 2.68 to 2.73 Å, where Sr had 12 O at 2.76 Å.", "O₂ is taken as no richer than at 1000 K and 1 bar, and all else is at 0 K. With the Fermi level less than 3.14 eV above the valence-band top its energy is below zero, so it would form until it had pushed the Fermi level back.", "A DX centre isn't ruled out, since the search has missed that deep state of charge −1 in other such donors. Only the nearest neighbours are listed, so longer bonds may be left out. In such a compound of Ti, HSE06's gap may be too wide as well as too narrow, and the levels' depths err with it. The edges' error also passes into the formation energies of charged states, and of those with a shallow or localised carrier."]}, "run_times": {"this_property": ["Our DFT code, r²SCAN single point (5 atoms, 128 k-points): 6 s on 4 vCPUs (Intel Xeon Platinum 8259CL).", "Our DFT code, HSE06 single point (5 atoms, 128 k-points): 5 s on 16 vCPUs (AMD EPYC).", "Our DFT code, r²SCAN single point with band energies (5 atoms, 500 k-points, bands at 4 k-points): 4 s on 4 vCPUs (AMD EPYC).", "Our DFT code, r²SCAN DFPT Γ-point phonons, permittivity and Born charges with their ground state (5 atoms, 256 k-points, 256-point k-mesh for the density and further k-points of its own for the field's response): 16 s on 4 vCPUs (Intel Xeon 6975P-C).", "pydefect, finite-size charge corrections, 9 runs: 2 to 3 s each on 4 vCPUs (AMD EPYC), summing to 22 s.", "Its runs, timed or not, include those on the perfect crystal, and any on an element, but not those behind its hull of competing phases."]}}